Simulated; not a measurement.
{"material": "amorphous B₀.₉Hf₀.₁O₁.₅₅ on GaN", "family": "amorphous insulators on GaN and silicon carbide", "design": {"channel": "GaN", "host": "B", "guest": "Hf", "share": 0.1, "nitrogen": 0}, "what": "one cell of amorphous B₀.₉Hf₀.₁O₁.₅₅", "formula": "Hf5B44O76", "method": "Quenched from the melt with the learned potential PET-MAD, which also gave the vibrations, and relaxed with its cell in r²SCAN (our DFT code). The gap with vibrations is from one snapshot, so its difference from the gap at rest is noisy. A gap is at Γ. It passes over one filled level for every 20 anions, and up to as many empty ones that are spread over fewer than ten atoms. The optical permittivity is from r²SCAN in VASP.", "check_against_measurements": {"summary": "Barriers for holes were compared with 18 photoemission values from three groups, mostly of simple oxides on GaN. A change of insulator within one group's values was 0.63 eV off, against 1.03 eV for predicting no change, but among the metal oxides alone it was hardly better than predicting no change. Barriers for electrons failed the same check (1.6 eV off, no better than no change), and oxynitrides, the interface's own dipole and the other properties are unchecked.", "properties": {"barrier for holes": {"bar": "missed, with an error in a change of 0.63 eV, where 0.5 was allowed and predicting no change gives 1.03", "least_change_taken_as_resolved": "0.65 eV"}}, "failed": {"barrier for electrons": "an error in a change of 1.63 eV, against a bar of 0.50 and 1.60 for predicting no change"}}, "caveats": ["The hybrid's gaps of these glasses can miss those of real films by about 2 eV either way. Silica's is 9.9 eV against a measured 8.9 (Afanas'ev and Stesmans, 2000), and MgO's barriers on GaN are 2.3 eV for holes and 0.1 for electrons, against a measured 1.2 and 2.8 (Supardan and colleagues, 2019)."], "caution": "Some of these results are doubtful; see the notes after them.", "quench_ps": 14.1, "partly_crystallised": false, "density_g_cm3": 2.402, "optical_permittivity_zz": 2.165, "gap_ev": {"r2scan": 5.899, "hse06": 6.847, "dielectric_dependent_pbe0": 9.798, "dielectric_dependent_pbe0_with_vibrations": 9.342}, "cations": {"B": {"anions_around": 3.023, "median_bond_angstrom": 1.364}, "Hf": {"anions_around": 5.6, "median_bond_angstrom": 2.042}}, "largest_force_left_ev_angstrom": 0.044, "structure_from_learned_potential": {"lattice_angstrom": [[12.004, 0.0, 0.0], [0.0, 12.004, 0.0], [0.0, 0.0, 12.004]], "sites_fractional": [["O", 0.1997, 0.681, 0.7695], ["O", 0.3987, 0.5988, 0.6041], ["Hf", 0.5238, 0.1685, 0.7632], ["O", 0.4458, 0.8544, 0.8966], ["B", 0.9549, 0.4121, 0.1969], ["O", 0.2031, 0.6475, 0.9724], ["O", 0.7606, 0.5691, 0.0152], ["B", 0.5743, 0.4511, 0.1143], ["B", 0.097, 0.4578, 0.3561], ["O", 0.4419, 0.702, 0.0183], ["O", 0.3712, 0.1419, 0.7118], ["O", 0.3282, 0.7757, 0.5769], ["B", 0.9303, 0.1897, 0.365], ["B", 0.7787, 0.6714, 0.972], ["O", 0.2773, 0.5198, 0.8689], ["B", 0.1037, 0.2785, 0.4773], ["O", 0.5429, 0.2782, 0.4512], ["Hf", 0.7998, 0.9081, 0.0802], ["O", 0.2102, 0.9136, 0.5023], ["B", 0.2902, 0.8825, 0.5772], ["O", 0.4562, 0.4146, 0.5662], ["O", 0.8922, 0.8906, 0.7186], ["O", 0.7539, 0.0839, 0.1405], ["B", 0.1285, 0.1796, 0.6489], ["O", 0.5139, 0.38, 0.1827], ["O", 0.0225, 0.987, 0.8387], ["B", 0.2983, 0.0651, 0.6771], ["O", 0.451, 0.7413, 0.7304], ["O", 0.7785, 0.8775, 0.2402], ["O", 0.418, 0.0575, 0.1833], ["O", 0.6852, 0.1546, 0.4398], ["B", 0.148, 0.7815, 0.7694], ["B", 0.3666, 0.2132, 0.9756], ["O", 0.4181, 0.8857, 0.0885], ["O", 0.8723, 0.1019, 0.4189], ["O", 0.9625, 0.3335, 0.1152], ["B", 0.6446, 0.0802, 0.1545], ["B", 0.4769, 0.3684, 0.4665], ["O", 0.3502, 0.5298, 0.062], ["O", 0.1276, 0.7435, 0.4419], ["B", 0.6946, 0.7389, 0.778], ["O", 0.5358, 0.5078, 0.7173], ["B", 0.6497, 0.9429, 0.8535], ["O", 0.0314, 0.2101, 0.6972], ["O", 0.7832, 0.6361, 0.3052], ["O", 0.1589, 0.0487, 0.1564], ["B", 0.4747, 0.1486, 0.2169], ["O", 0.7003, 0.4049, 0.6768], ["B", 0.4333, 0.8111, 0.0026], ["O", 0.4133, 0.2355, 0.2683], ["B", 0.7633, 0.0736, 0.4255], ["O", 0.8781, 0.2808, 0.7884], ["B", 0.3906, 0.7057, 0.6396], ["B", 0.2514, 0.5347, 0.9919], ["O", 0.5654, 0.326, 0.7931], ["O", 0.747, 0.6882, 0.8611], ["O", 0.9703, 0.1475, 0.2546], ["O", 0.1056, 0.3858, 0.4423], ["O", 0.6647, 0.4053, 0.0634], ["O", 0.5419, 0.5572, 0.0961], ["O", 0.0438, 0.1946, 0.4251], ["B", 0.2266, 0.6213, 0.8639], ["B", 0.7716, 0.4434, 0.5994], ["O", 0.2241, 0.2861, 0.2463], ["O", 0.8313, 0.7973, 0.411], ["O", 0.5893, 0.9833, 0.12], ["B", 0.9543, 0.7992, 0.6886], ["B", 0.4623, 0.5096, 0.6315], ["O", 0.1679, 0.2485, 0.5657], ["O", 0.9333, 0.9962, 0.0626], ["O", 0.1717, 0.0093, 0.9651], ["B", 0.8177, 0.3662, 0.4165], ["Hf", 0.1413, 0.3213, 0.1045], ["O", 0.4331, 0.4097, 0.3665], ["B", 0.2927, 0.2138, 0.2934], ["B", 0.6005, 0.4117, 0.7307], ["B", 0.1377, 0.8553, 0.4347], ["O", 0.453, 0.1745, 0.9316], ["O", 0.7101, 0.7096, 0.6711], ["O", 0.8772, 0.2953, 0.3512], ["O", 0.5891, 0.1708, 0.613], ["Hf", 0.1135, 0.0683, 0.3107], ["O", 0.1324, 0.5635, 0.3728], ["O", 0.8723, 0.4866, 0.2089], ["B", 0.4946, 0.8068, 0.8069], ["B", 0.7401, 0.4599, 0.9948], ["O", 0.7299, 0.9662, 0.4109], ["B", 0.9359, 0.9865, 0.766], ["B", 0.4745, 0.9731, 0.1278], ["O", 0.7226, 0.9346, 0.9337], ["O", 0.884, 0.0852, 0.7435], ["O", 0.9589, 0.6469, 0.3854], ["B", 0.6065, 0.1993, 0.5074], ["O", 0.5842, 0.1644, 0.2031], ["O", 0.6138, 0.8278, 0.8005], ["O", 0.1808, 0.8628, 0.8421], ["O", 0.8043, 0.552, 0.5887], ["O", 0.8212, 0.2169, 0.9656], ["O", 0.1853, 0.0866, 0.6792], ["O", 0.5982, 0.0275, 0.8076], ["O", 0.7942, 0.4068, 0.9108], ["B", 0.4583, 0.3532, 0.2726], ["B", 0.439, 0.5955, 0.0609], ["B", 0.123, 0.9532, 0.879], ["O", 0.2823, 0.2482, 0.0258], ["B", 0.828, 0.2991, 0.8895], ["O", 0.8253, 0.7525, 0.0319], ["O", 0.0724, 0.1728, 0.0315], ["O", 0.1718, 0.4544, 0.0328], ["O", 0.0675, 0.8035, 0.6917], ["O", 0.0809, 0.9173, 0.359], ["O", 0.9077, 0.702, 0.6522], ["O", 0.3349, 0.9598, 0.6477], ["B", 0.78, 0.8815, 0.352], ["B", 0.8582, 0.697, 0.3658], ["O", 0.058, 0.4238, 0.2514], ["O", 0.8173, 0.363, 0.5297], ["B", 0.9313, 0.1897, 0.7461], ["B", 0.805, 0.5247, 0.2923], ["B", 0.0714, 0.6557, 0.3996], ["B", 0.1324, 0.0734, 0.0493], ["Hf", 0.9061, 0.1567, 0.091], ["B", 0.8065, 0.6536, 0.6389], ["O", 0.2665, 0.1264, 0.3549], ["O", 0.7588, 0.4523, 0.3669]]}, "structure_after_r2scan": {"lattice_angstrom": [[12.151, 0.248, 0.02], [0.248, 11.607, -0.604], [0.02, -0.604, 12.705]], "sites_fractional": [["O", 0.1988, 0.6424, 0.7707], ["O", 0.4268, 0.6126, 0.5923], ["Hf", 0.51, 0.1868, 0.7699], ["O", 0.4653, 0.8432, 0.9156], ["B", 0.9471, 0.4119, 0.2146], ["O", 0.1736, 0.6302, 0.9615], ["O", 0.7246, 0.5792, 0.0189], ["B", 0.5513, 0.4522, 0.1144], ["B", 0.0929, 0.4621, 0.3633], ["O", 0.4032, 0.6823, 0.9947], ["O", 0.3534, 0.1689, 0.738], ["O", 0.3289, 0.7861, 0.5848], ["B", 0.922, 0.1906, 0.3568], ["B", 0.7509, 0.6606, 0.9542], ["O", 0.2533, 0.4797, 0.8725], ["B", 0.0927, 0.2833, 0.4717], ["O", 0.5618, 0.25, 0.4513], ["Hf", 0.803, 0.9019, 0.0424], ["O", 0.2156, 0.931, 0.5166], ["B", 0.2865, 0.8977, 0.5923], ["O", 0.4955, 0.4184, 0.5562], ["O", 0.9198, 0.8805, 0.7308], ["O", 0.7555, 0.0849, 0.1226], ["B", 0.1102, 0.1992, 0.6399], ["O", 0.496, 0.384, 0.1793], ["O", 0.0525, 0.9881, 0.8382], ["B", 0.2836, 0.0918, 0.6946], ["O", 0.4271, 0.7546, 0.742], ["O", 0.7929, 0.8591, 0.1883], ["O", 0.4327, 0.0406, 0.1952], ["O", 0.6824, 0.098, 0.4915], ["B", 0.1628, 0.754, 0.7698], ["B", 0.3656, 0.2305, 0.9821], ["O", 0.4414, 0.8566, 0.0993], ["O", 0.8568, 0.1244, 0.4173], ["O", 0.9584, 0.3281, 0.1323], ["B", 0.6516, 0.0741, 0.1507], ["B", 0.5129, 0.3577, 0.4619], ["O", 0.3185, 0.5186, 0.0547], ["O", 0.126, 0.7608, 0.4553], ["B", 0.6838, 0.7316, 0.7813], ["O", 0.5469, 0.5225, 0.7119], ["B", 0.6409, 0.9512, 0.8408], ["O", 0.006, 0.2279, 0.6737], ["O", 0.7847, 0.6589, 0.3248], ["O", 0.1642, 0.0415, 0.1544], ["B", 0.482, 0.14, 0.2256], ["O", 0.7042, 0.394, 0.6815], ["B", 0.4354, 0.7909, 0.0037], ["O", 0.4177, 0.237, 0.2697], ["B", 0.7585, 0.0744, 0.4128], ["O", 0.8765, 0.283, 0.8036], ["B", 0.3956, 0.7185, 0.6406], ["B", 0.2215, 0.5167, 0.9862], ["O", 0.5637, 0.3463, 0.7947], ["O", 0.6877, 0.6671, 0.863], ["O", 0.9606, 0.1321, 0.2527], ["O", 0.0994, 0.3919, 0.442], ["O", 0.6507, 0.4095, 0.0749], ["O", 0.5062, 0.5532, 0.0883], ["O", 0.0364, 0.1976, 0.4128], ["B", 0.2091, 0.5878, 0.8621], ["B", 0.7701, 0.4287, 0.6063], ["O", 0.2393, 0.3166, 0.2399], ["O", 0.8614, 0.8425, 0.3608], ["O", 0.6008, 0.9724, 0.1115], ["B", 0.9807, 0.7834, 0.6944], ["B", 0.4886, 0.5206, 0.621], ["O", 0.149, 0.2545, 0.5575], ["O", 0.9361, 0.9851, 0.0392], ["O", 0.1863, 0.9921, 0.9722], ["B", 0.8129, 0.3754, 0.4185], ["Hf", 0.1372, 0.3224, 0.1129], ["O", 0.4846, 0.406, 0.3689], ["B", 0.2937, 0.2341, 0.2847], ["B", 0.6053, 0.4196, 0.7316], ["B", 0.1525, 0.8701, 0.4427], ["O", 0.4562, 0.2136, 0.9347], ["O", 0.7412, 0.7131, 0.6917], ["O", 0.8743, 0.3052, 0.3462], ["O", 0.5554, 0.1756, 0.621], ["Hf", 0.1169, 0.0704, 0.3008], ["O", 0.1327, 0.5692, 0.3834], ["O", 0.8622, 0.4901, 0.2284], ["B", 0.4905, 0.8062, 0.8144], ["B", 0.7173, 0.4625, 0.0069], ["O", 0.733, 0.9939, 0.33], ["B", 0.9644, 0.9826, 0.7728], ["B", 0.4917, 0.9536, 0.1333], ["O", 0.7176, 0.9405, 0.9116], ["O", 0.9107, 0.0818, 0.7511], ["O", 0.9616, 0.6669, 0.3922], ["B", 0.6006, 0.1758, 0.5251], ["O", 0.5893, 0.1589, 0.2102], ["O", 0.6033, 0.83, 0.7858], ["O", 0.1968, 0.8379, 0.8445], ["O", 0.8199, 0.5319, 0.6137], ["O", 0.8402, 0.214, 0.9694], ["O", 0.1737, 0.1191, 0.6844], ["O", 0.5856, 0.0388, 0.8053], ["O", 0.7769, 0.4018, 0.9284], ["B", 0.4712, 0.3523, 0.2723], ["B", 0.4048, 0.5842, 0.0479], ["B", 0.1424, 0.9387, 0.8823], ["O", 0.2784, 0.2389, 0.0359], ["B", 0.8294, 0.2962, 0.9024], ["O", 0.8256, 0.74, 0.9796], ["O", 0.0768, 0.1635, 0.0423], ["O", 0.1426, 0.4439, 0.0304], ["O", 0.0928, 0.7852, 0.6919], ["O", 0.117, 0.9234, 0.3579], ["O", 0.9333, 0.6826, 0.6582], ["O", 0.3217, 0.978, 0.6688], ["B", 0.7953, 0.898, 0.2906], ["B", 0.8704, 0.7259, 0.3581], ["O", 0.0498, 0.4276, 0.264], ["O", 0.7941, 0.3508, 0.5194], ["B", 0.9331, 0.1951, 0.7462], ["B", 0.805, 0.5415, 0.314], ["B", 0.0728, 0.67, 0.4087], ["B", 0.142, 0.0633, 0.0534], ["Hf", 0.909, 0.1509, 0.0906], ["B", 0.8306, 0.6413, 0.6571], ["O", 0.2573, 0.1516, 0.3388], ["O", 0.7671, 0.4785, 0.3904]]}, "notes_on_the_results": {"known_limit": "Against 12 measured cases on GaN and SiC, ten of this method's conduction edges were within about 0.8 eV, as often high as low. MgO's was about 3 eV too low, and that of an oxide of Al and Ti 1.5 eV too high. So a change in the barrier for electrons between insulators was no better than predicting none. "}, "run_times": ["r²SCAN and HSE06 on the channel's crystal in our DFT code (4 atoms): 11 s on 16 vCPUs (Intel Xeon).", "melt, quench and vibrations of the glass with PET-MAD, 6 runs (125 atoms): 3,006 to 3,530 s each on 4 vCPUs (AMD EPYC, Intel Xeon).", "r²SCAN relaxation of the glass in our DFT code, 6 runs (125 atoms): 363 to 659 s each on 16 vCPUs (AMD EPYC).", "levels of the glass in our DFT code, once with HSE06 and twice with dielectric-dependent PBE0, 6 runs (125 atoms): 236 to 703 s each on 16 vCPUs (AMD EPYC, Intel Xeon).", "melt and quench of the insulator on the channel with PET-MAD, 10 runs (307 atoms): 1,235 to 3,859 s each on 16 vCPUs (AMD EPYC).", "r²SCAN relaxation of the stack in our DFT code, 10 runs (397 atoms): 432 to 1,212 s each on 16 vCPUs (AMD EPYC, Intel Xeon)."]}